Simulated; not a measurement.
{"formula": "Ca4MgS5", "space_group": "Immm", "property": "large polarons", "method": {"name": "r²SCAN, by Fröhlich's model and Feynman's solution of it, from the band masses, the Born charges and the vibrations at Γ", "program": "dft", "known_error": "In our tests on six simple semiconductors and halides, the electrons' coupling lay within 20% of the value that follows from measurements in five (listed by Devreese, arXiv:cond-mat/0004497) and was half of it in CuCl (whose measured phonon we took from memory), and holes, edges of d or f bands and compounds of Pb, Bi or Po weren't tested."}, "notes": ["Masses are in electron masses, at the polar phonons' energy from each band edge, and α is the Fröhlich coupling. The model leaves out short-range forces, which can trap a carrier whatever its α.", "Here k is in the reciprocal vectors of the cell that is given.", "The remaining notes are on the crystal's structure and ground state.", "The gap in r²SCAN is typically 20 to 30% too narrow, by our tests."], "caution": "Some of these results are doubtful; see the notes after them.", "structure": {"cell": {"a": 3.95, "b": 5.636, "c": 19.79}, "sites": [["Ca", "4i", 0, 0, 0.1969], ["Ca", "4i", 0, 0, 0.4019], ["Mg", "2a", 0, 0, 0], ["S", "2d", 0.5, 0, 0.5], ["S", "4j", 0.5, 0, 0.0919], ["S", "4j", 0.5, 0, 0.2992]], "relaxed_in": "r²SCAN", "starting_structure": "a calculated one from the Alexandria database"}, "values": {"electron_frohlich_coupling": null, "electron_polaron_binding_meV": null, "electron_polaron_mass_m_e": null, "hole_frohlich_coupling": 3.28, "hole_polaron_binding_meV": 102, "hole_polaron_mass_m_e": 1.8, "mean_longitudinal_polar_phonon_meV": 30}, "ground_state": {"method": "r²SCAN", "program": "dft", "energy_above_hull_meV_per_atom": 28, "magnetic_order": "none"}, "notes_on_the_results": {"notes": ["ε∞ is 4.69 and ε₀ is too large to be sure of, and 1/ε∞ − 1/ε₀, as a mean over directions, is 0.170. The longitudinal polar modes that screen most lie between 9 and 45 meV. One mean stands for them only roughly.", "Electrons, at the zone-boundary point k = (0, 0, 1): the conductivity mass is 0.44, and α uses ⟨√m⟩² = 0.48. Summed over the polar modes, α is 2.77, and with a mean phonon of 29 meV the length √(ħ/2mω) is 16.5 Å. The polaron is bound by 83.7 meV, and its mass is 0.83. With the band's anisotropy, the coupling is taken to add to the polaron's mass as α = 3.04 would in a round band. By direction and band, the masses run from about 0.31 to 1.4 or more, so one mass stands for them only roughly. None of these numbers for the electrons counts as a value, since in r²SCAN another valley at the zone-boundary point k = (0.5, 0, 0.5), or a flat stretch of the band, lies within 0.05 eV of their edge, and the model leaves that out.", "Holes, at Γ: the conductivity mass is 0.74, and α uses ⟨√m⟩² = 0.75, over 3 bands. Summed over the polar modes, α is 3.28, and with a mean phonon of 30 meV the length √(ħ/2mω) is 13.1 Å. The polaron is bound by 102 meV, and its mass is 1.8. With the band's anisotropy, the coupling is taken to add to the polaron's mass as α = 3.84 would in a round band. The bands' mixing, which is left out, would make the polaron heavier. By direction and band, the masses run from about 0.26 to 1.2 or more, so one mass stands for them only roughly."]}, "run_times": {"this_property": ["r²SCAN DFPT Γ-point phonons, permittivity and Born charges with their ground state (10 atoms, 40 k-points, further k-points of its own for the field's response): 26 s on 16 vCPUs (AMD EPYC).", "r²SCAN DFPT Γ-point phonons with their ground state (10 atoms, 160 k-points): 26 s on 16 vCPUs (AMD EPYC).", "r²SCAN single point with band energies, 4 runs (10 atoms, 40 k-points): from 8 s (bands at 5 k-points) to 17 s (bands at 56 k-points) on 4 vCPUs (AMD EPYC), summing to 49 s.", "Together these used 17 vCPU-minutes."]}}